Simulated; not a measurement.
{"formula": "PtCu2Au3", "space_group": "C2/m", "property": "optical response and colour of a metal", "method": {"name": "r²SCAN", "program": "dft", "known_error": "In our tests on 21 metals, its reflectance near 633 nm missed the measured one by 4 percentage points in the median, but by 19 to 28 in copper, TiN and AuAl₂, and in an earlier test by 38 in VN."}, "notes": ["The spectrum is that of independent particles, without local fields or spin–orbit coupling. The free electrons' damping isn't calculated, but taken as 0.1 eV. The transitions between bands are smeared by 0.1 eV, and their lifetimes, which would smooth peaks and dips, are left out.", "A reflectance is a flat surface's at normal incidence, and the colour is that of its mirror reflection in daylight. They and ε are means over polarisations. The film is free-standing and has that mean ε, and the sunlight is AM1.5G. The sphere is far smaller than the wavelength, and a value for a range is a mean over photon energy.", "r²SCAN puts the filled d bands of Cu and Au too high, so any transitions from them begin too low, in a true metal by some tenths of an eV.", "The lowest plasmon is taken as the first energy at which ε₁ rises through zero with an ε₂ under 2, or under 5 if that zero is sharp."], "caution": "The crystal's structure or ground state is in some doubt; see the notes after the results.", "structure": {"cell": {"a": 12.092, "b": 3.982, "c": 8.548, "beta": 117.19}, "sites": [["Pt", "4i", 0.1235, 0, 0.1005], ["Cu", "4i", 0.2221, 0, 0.8911], ["Cu", "4i", 0.4578, 0, 0.114], ["Au", "4i", 0.0313, 0, 0.3511], ["Au", "4i", 0.2963, 0, 0.6372], ["Au", "4i", 0.3711, 0, 0.3553]], "relaxed_in": "r²SCAN", "starting_structure": "a calculated one from the Alexandria database"}, "values": {"unscreened_plasma_energy_of_free_electrons_eV": 5.84, "least_unscreened_plasma_energy_over_polarisations_eV": 5.58, "polarisation_of_plasmon_and_onset": "none, as they are those of the mean ε", "lowest_plasmon_eV": null, "interband_onset_eV": null, "reflectance_percent": {"450 nm": 54, "550 nm": 60, "633 nm": 65, "650 nm": 66}, "permittivity_at_633_nm": {"ε1": -9.9, "ε2": 15}, "interband_ε2": {"0.5 eV": 100, "0.75 eV": 43, "1 eV": 22, "1.25 eV": 22, "1.5 eV": 20, "2 eV": 14, "3 eV": 9.5, "5 eV": 5.5}, "plasmonic_quality_−ε1/ε2_at_633_nm": 0.67, "colour_CIELAB": {"L*": 82, "a*": 1, "b*": 6, "C*": 6}, "sunlight_absorbed_by_an_opaque_piece_percent": 31, "daylight_through_a_10_nm_film_percent": 30, "width_of_hyperbolic_range_eV": 0.0, "absorption_of_a_small_sphere_in_water_um2_per_um3": {"400 to 700 nm": 22, "700 to 1350 nm": 4.2}, "mean_interband_ε2_from_800_to_2500_nm": 36}, "ground_state": {"method": "r²SCAN", "program": "dft", "energy_above_hull_meV_per_atom": 38, "magnetic_order": "none"}, "notes_on_the_results": {"notes": ["The free electrons' plasma energy is 5.84 eV (6.1 nearly perpendicular to the bc plane, 5.8 along b and 5.6 at 5° from c). The mean ε₁ first rises through zero at 5.55 eV, but with an ε₂ of 4.9 that is too damped to count as a plasmon. With such a loss a zero counts only if its width is under a fifth of its energy, and this one's width is more than that energy. The mean ε has no plasmon up to 24 eV.", "The mean ε₂ of the transitions between bands is already over 1 at 0.3 eV, the lowest energy that is looked at, so no onset is given.", "At 633 nm, depending on the polarisation, the reflectance runs from 64 to 66%, a contrast of 3 points by the unrounded values.", "The absorption of a small sphere of it in water has no strong, clear peak between 0.5 and 5 eV, but rises to 76 μm² per μm³ by 5 eV. The sphere's plasmon needs ε₁ near −3.5 and a small ε₂.", "From 7.51 eV to 8 eV, the highest that is looked at, ε₁ is negative for one polarisation and positive for another, and that is the widest of several such stretches. But to count as hyperbolic it has to be larger in size than ε₂ in both, and no such range is 0.05 eV wide. Within that stretch it comes nearest at 7.84 eV, where ε is −0.11 + 3.9i nearly perpendicular to the bc plane and 0.38 + 3.8i at 6° from c.", "The remaining notes are on the crystal's structure and ground state.", "The crystal's relaxation moved far from the starting structure.", "The crystal's relaxation began in space group P-1 with 12 atoms in the primitive cell, and ended within 0.03 Å of the higher symmetry of space group C2/m."]}, "run_times": {"this_property": ["r²SCAN single point with independent-particle optics (12 atoms, 385 k-points, 181 bands, k·p interpolation between the k-points): 4.6 min on 16 vCPUs (Intel Xeon)."]}}